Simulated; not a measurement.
{"formula": "C12H13ClN2O4", "space_group": "P-1", "property": "orbital make-up of the electronic states", "method": {"name": "r²SCAN+rVV10, with Löwdin's projections of the states", "program": "our DFT code", "known_error": "In our tests on 61 crystals, our DFT code and VASP agreed within 0.05 eV on a centre and 1 point on a share nine times in ten, but another choice of orbitals often changes a share by 10 to 60% of itself, and typically moves a centre by 0.1 eV, or by 0.3 for an early metal's d and 0.7 for a metal's p."}, "notes": ["Our DFT code projects the states on free atoms' orbitals, made orthogonal by Löwdin's method, and our own script averages over energy, so counts and shares are approximate.", "A shell's centre is the mean energy of the middle 80% of its filled states, over all its element's atoms, and its marks are the means around their 10% and 90% points. Its count includes its share of the bonds, so a formally empty shell has one too.", "Energies are from the valence-band top, and states are counted down to −12 eV. A shell may have gaps between its marks, so its centre is a mean and needn't be a level. Weight in a distant band can pull a mark far out, and the centre too.", "The shares of the highest filled and the lowest empty state are means over any states that are degenerate with them. Those within 0.3 eV can differ, since a flatter band nearby can outweigh that state.", "The rest of the states lies in shells that aren't named, such as most elements' outer s, or in no orbital, as between the atoms."], "caution": "Some of these results are doubtful; see the notes after them.", "values": {"filled_shells": {"C 2p": {"electrons_per_atom": 2.6, "centre_eV": -5.76, "lower_mark_eV": -9.9, "upper_mark_eV": -1.8}, "H 1s": {"electrons_per_atom": 0.5, "centre_eV": -7.2, "lower_mark_eV": -10.3, "upper_mark_eV": -4.4}, "O 2p": {"electrons_per_atom": 4.8, "centre_eV": -5.04, "lower_mark_eV": -9.1, "upper_mark_eV": -2.3}, "N 2p": {"electrons_per_atom": 3.3, "centre_eV": -5.64, "lower_mark_eV": -10.7, "upper_mark_eV": -1.6}, "Cl 3p": {"electrons_per_atom": 5.6, "centre_eV": -2.27, "lower_mark_eV": -3.2, "upper_mark_eV": -2.0}}, "shares_within_0.3_eV_of_the_valence_band_top_percent": {"C 2p": 66, "O 2p": 28, "N 2p": 4, "the rest": 2}, "shares_within_0.3_eV_of_the_conduction_band_bottom_percent": {"C 2p": 73, "N 2p": 23, "O 2p": 1, "the rest": 3}, "shares_of_the_highest_filled_state_percent": {"C 2p": 71, "O 2p": 23, "N 2p": 4, "the rest": 2}, "shares_of_the_lowest_empty_state_percent": {"C 2p": 71, "N 2p": 24, "the rest": 3}}, "structure": {"cell": {"a": 7.532, "b": 8.586, "c": 9.51, "alpha": 86.85, "beta": 87.05, "gamma": 73.18}, "sites": [["C", "2i", 0.1512, 0.1934, 0.0519], ["C", "2i", 0.1616, 0.222, 0.9052], ["C", "2i", 0.2056, 0.3585, 0.8517], ["C", "2i", 0.2281, 0.425, 0.0909], ["C", "2i", 0.2414, 0.4661, 0.9456], ["C", "2i", 0.2623, 0.5326, 0.1877], ["C", "2i", 0.284, 0.5893, 0.4257], ["C", "2i", 0.2874, 0.6107, 0.898], ["C", "2i", 0.3101, 0.6745, 0.1412], ["C", "2i", 0.3236, 0.7123, 0.9934], ["C", "2i", 0.3355, 0.7285, 0.3853], ["C", "2i", 0.3481, 0.7713, 0.2436], ["H", "2i", 0.0251, 0.1176, 0.3639], ["H", "2i", 0.0937, 1.0043, 0.6263], ["H", "2i", 0.1142, 0.0873, 0.0958], ["H", "2i", 0.1328, 0.1367, 0.8362], ["H", "2i", 0.2124, 0.3839, 0.7392], ["H", "2i", 0.2148, 0.3935, 0.3587], ["H", "2i", 0.2272, 0.7548, 0.7309], ["H", "2i", 0.2696, 0.5491, 0.5344], ["H", "2i", 0.3647, 0.8013, 0.4656], ["H", "2i", 0.3891, 0.8791, 0.2103], ["H", "2i", 0.4045, 0.8605, 0.8562], ["H", "2i", 0.393, 1.0184, 0.6417], ["H", "2i", 0.4144, 0.1133, 0.3522], ["O", "2i", 0.0644, 0.9189, 0.6867], ["O", "2i", 0.3007, 0.6406, 0.7573], ["O", "2i", 0.372, 0.8477, 0.9578], ["O", "2i", 0.4716, 0.934, 0.7024], ["N", "2i", 0.1829, 0.2918, 0.1431], ["N", "2i", 0.2503, 0.4979, 0.3277], ["Cl", "2i", 0.1898, 0.1974, 0.5157]], "relaxed_in": "r²SCAN+rVV10", "starting_structure": "a measured one from the Crystallography Open Database"}, "ground_state": {"method": "r²SCAN+rVV10", "program": "our DFT code", "energy_above_hull_meV_per_atom": 181, "magnetic_order": "none"}, "notes_on_the_results": {"notes": ["What a shell has below the lowest energy that is counted, as in the 2s bands of N, O and F, is left out, so its count can be short. That limit may run through a band here, so the marks and centres of H 1s and N 2p may depend on it.", "The remaining notes are on the crystal's structure and ground state.", "Its volume ends 6% smaller than in the measured structure from which it began. The calculation leaves out thermal and zero-point expansion.", "In our tests on crystals of molecules, so narrow a gap in r²SCAN+rVV10 was typically 25 to 40% narrower than HSE06's, which may itself be too narrow."]}, "run_times": {"this_property": ["Our DFT code, r²SCAN+rVV10 single point with density of states (64 atoms, 36 k-points, 336-point k-mesh for the density of states): 3.6 min on 16 vCPUs (Intel Xeon)."]}}